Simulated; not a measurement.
{"formula": "Ag2BeSnTe4", "space_group": "I-42m", "property": "Seebeck coefficient against doping and temperature", "of": {"carriers": "electrons"}, "method": {"name": "Boltzmann equation at a constant relaxation time, on r²SCAN's bands with spin–orbit coupling and without rVV10", "program": "The DFT code and BoltzTraP2 26.3.1", "known_error": "In our tests on six undoped semimetals at 300 K, it had the wrong sign in four, and missed the measured coefficients by 9 to 177 μV/K. In later tests with the DFT code on ScAs and WSi₂, whose bands overlap by over 1 eV, it had the right signs, and missed their small coefficients by up to 7 μV/K. Our only test on a doped crystal whose bands overlap by over 0.1 eV in r²SCAN was Cu₃SbSe₄, which is really a semiconductor, and there it missed measured coefficients by up to 340 μV/K."}, "notes": ["BoltzTraP2 interpolated the bands from 575 k-points that symmetry leaves distinct, and misses further points near the edges by about 1 meV.", "Each mass is that of one parabolic band with as many electrons and the same conductivity or Seebeck coefficient. Those are of the electrons alone, and count the undoped crystal's own among them.", "While one sign of carrier conducts, the coefficient depends on how the relaxation time changes with energy, and not on its length. The second set of values has scattering in proportion to the density of states, which in doped crystals missed measurements by more, nearly always falling short, and sometimes had the wrong sign. Among undoped semimetals it had the measured sign in CoSi, NbP, NbAs, TaAs and ScAs, but on r²SCAN's bands not in Fe₂VAl.", "Doping only moves the Fermi level in the static crystal's bands, which is crude at 10²¹ per cm³. Phonon drag and polarons are left out, and whether the crystal can be so doped or so heated isn't calculated.", "The remaining notes are on the crystal's structure and ground state.", "r²SCAN+rVV10 puts Cu's and Ag's filled d levels too high, so such a compound's gap is typically 0.6 to 1.1 eV too narrow, and can close."], "caution": "Some of these results are doubtful; see the notes after them.", "structure": {"cell": {"a": 6.051, "c": 13.025}, "sites": [["Ag", "4d", 0, 0.5, 0.25], ["Be", "2a", 0, 0, 0], ["Sn", "2b", 0, 0, 0.5], ["Te", "8i", 0.226, 0.226, 0.1182]], "relaxed_in": "r²SCAN+rVV10", "starting_structure": "a calculated one, made by putting other elements into a structure from the Materials Project or the Crystallography Open Database and relaxing it with the learned potential PET-OMat"}, "values": {"net_doping_per_cm3": [1e+18, 1e+19, 1e+20, 1e+21], "seebeck_coefficient_microvolt_per_K": {"300 K": [-3, -7, -41, -30], "600 K": [-10, -14, -50, -59], "900 K": [-10, -13, -44, -82]}, "seebeck_coefficient_with_scattering_by_density_of_states_microvolt_per_K": {"300 K": [-35, -38, -42, -4], "600 K": [-36, -37, -42, -3], "900 K": [-33, -34, -37, -14]}, "seebeck_coefficient_by_axis_microvolt_per_K": {"a": {"300 K": [-18, -22, -52, -30], "600 K": [-33, -37, -69, -60], "900 K": [-36, -39, -67, -84]}, "c": {"300 K": [58, 57, 40, -2], "600 K": [103, 102, 89, -24], "900 K": [136, 135, 130, -13]}}, "conductivity_over_relaxation_time_1e18_per_ohm_m_s": {"300 K": [8.5, 8.6, 10, 47], "600 K": [12, 12, 13, 47], "900 K": [16, 16, 17, 45]}, "conductivity_over_relaxation_time_by_axis_1e18_per_ohm_m_s": {"a": {"300 K": [10, 10, 13, 70], "600 K": [15, 15, 17, 68], "900 K": [21, 21, 23, 66]}, "c": {"300 K": [5.1, 4.9, 3.6, 2.5], "600 K": [6.1, 5.9, 4.6, 2.9], "900 K": [7.5, 7.3, 6.1, 3.4]}}, "undoped_seebeck_coefficient_microvolt_per_K": {"300 K": -3, "600 K": -9, "900 K": -10}, "undoped_seebeck_coefficient_with_scattering_by_density_of_states_microvolt_per_K": {"300 K": -35, "600 K": -36, "900 K": -33}, "undoped_seebeck_coefficient_by_axis_microvolt_per_K": {"a": {"300 K": -18, "600 K": -33, "900 K": -36}, "c": {"300 K": 58, "600 K": 103, "900 K": 136}}, "undoped_conductivity_over_relaxation_time_1e18_per_ohm_m_s": {"300 K": 8.5, "600 K": 12, "900 K": 16}, "undoped_conductivity_over_relaxation_time_by_axis_1e18_per_ohm_m_s": {"a": {"300 K": 10, "600 K": 15, "900 K": 21}, "c": {"300 K": 5.1, "600 K": 6.1, "900 K": 7.5}}, "undoped_carriers_of_each_sign_per_cm3": {"300 K": 6.1e+19, "600 K": 9.5e+19, "900 K": 1.5e+20}, "fermi_level_above_the_conduction_band_bottom_eV": {"300 K": [0.11, 0.11, 0.16, 0.44], "600 K": [0.12, 0.12, 0.16, 0.43], "900 K": [0.13, 0.13, 0.16, 0.41]}, "conductivity_mass_in_electron_masses": {"300 K": [0.32, 0.32, 0.35, 0.59], "600 K": [0.37, 0.38, 0.4, 0.61], "900 K": [0.44, 0.44, 0.46, 0.63]}, "seebeck_mass_in_electron_masses": {"300 K": [0.5, 0.51, 0.56, 1.0], "600 K": [0.59, 0.59, 0.62, 1.0], "900 K": [0.69, 0.69, 0.72, 0.99]}, "highest_power_factor_over_relaxation_time_1e10_W_per_m_K2_s": {"300 K": 4.3, "600 K": 16, "900 K": 30}, "doping_at_that_power_factor_per_cm3": {"300 K": 9e+20, "600 K": 1e+21, "900 K": 1e+21}, "seebeck_coefficient_at_that_power_factor_microvolt_per_K": {"300 K": -32, "600 K": -59, "900 K": -82}, "overlap_of_these_bands_eV": 0.19}, "ground_state": {"method": "r²SCAN+rVV10", "program": "dft", "energy_above_hull_meV_per_atom": 59, "magnetic_order": "none"}, "notes_on_the_results": {"notes": ["The undoped crystal's own electrons and holes change the coefficient by 10 μV/K or more up to 10²⁰ per cm³ at 300 K, up to 10²⁰ at 600 K and up to 10²⁰ at 900 K, and the second set's often at heavier doping and lower temperature too. Those values hang on the overlap, and on giving electrons and holes the same relaxation time. r²SCAN can close a real gap.", "The bands have an overlap of 0.19 eV, against an overlap of 0.12 eV without spin–orbit coupling. A narrow gap or an overlap can change much with the method, and these results with it.", "Within 0.3 eV of their bottom, the conduction bands have minima at the zone-boundary point k = (0.5, 0.5, 0) (2 valleys) and at a point near k = (0, 0, 0.19) (2 valleys, 0.20 eV higher). Here k is in the reciprocal axes of the conventional cell. Valleys with a barrier of under 15 meV between them count as one.", "If the real crystal has a gap, even HSE06 may leave it too narrow or closed, since the structure was relaxed without one, which can move the bonds that set it.", "The undoped values hang on the overlap, and the coefficient above all on the assumption that electrons and holes have the same relaxation time.", "The values without an axis are for grains of all orientations side by side. It can conduct under 5% as well along c as it does at best, so the coefficient there is of little use, and a few carriers of the other sign can set it.", "The highest power factor is sought among the dopings of 10¹⁷ to 10²¹ per cm³ that give the coefficient the carriers' own sign, and leave the Fermi level within 0.5 eV of the overlap. At 600 and 900 K it is still rising at one of those limits. At 300, 600 and 900 K its coefficient is under 100 μV/K in size, so the carriers' own conduction of heat would leave a poor thermoelectric."]}, "run_times": {"this_property": ["r²SCAN single point, 2 runs (8 atoms): 9 s (36 k-points) and 18 s (392 k-points) on 4 vCPUs (AMD EPYC).", "r²SCAN single point with band energies, 2 runs (8 atoms, 200 k-points): 16 s (bands at 11 k-points) and 27 s (bands at 99 k-points) on 4 vCPUs (AMD EPYC).", "r²SCAN single point with band energies (8 atoms, 200 k-points, bands at 278 k-points): 23 s on 16 vCPUs (AMD EPYC).", "r²SCAN+SOC single point with band energies, 4 runs (8 atoms, 245 k-points): from 31 s (bands at 22 k-points) to 1.7 min (bands at 224 k-points) on 16 vCPUs (AMD EPYC), summing to 4.5 min.", "BoltzTraP2, band interpolation and Boltzmann transport (8 atoms, 8 bands, 575 irreducible k-points): 12 s on 4 vCPUs (AMD EPYC).", "BoltzTraP2, band interpolation and search for valleys (8 atoms, 8 bands, 575 irreducible k-points): 12 s on 4 vCPUs (AMD EPYC).", "Together these used 84 vCPU-minutes."]}}